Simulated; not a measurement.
{"formula": "Cs3K2AuSb2", "space_group": "R-3m", "property": "orbital make-up of the electronic states", "method": {"name": "r²SCAN+rVV10, with Löwdin's projections of the states", "program": "our DFT code", "known_error": "In our tests on 61 crystals, our DFT code and VASP agreed within 0.05 eV on a centre and 1 point on a share nine times in ten, but another choice of orbitals often changes a share by 10 to 60% of itself, and typically moves a centre by 0.1 eV, or by 0.3 for an early metal's d and 0.7 for a metal's p."}, "notes": ["Our DFT code projects the states on free atoms' orbitals, made orthogonal by Löwdin's method, and our own script averages over energy, so counts and shares are approximate.", "A shell's centre is the mean energy of the middle 80% of its filled states, over all its element's atoms, and its marks are the means around their 10% and 90% points. Its count includes its share of the bonds, so a formally empty shell has one too.", "The shares of the highest filled and the lowest empty state are means over any states that are degenerate with them. Those within 0.3 eV can differ, since a flatter band nearby can outweigh that state.", "The empty d shell of Cs isn't projected on, so the other atoms' shares take in part of that weight.", "These states are calculated without spin–orbit coupling, which would split Au 5d, Cs 5p and Sb 5p.", "The remaining notes are on the crystal's structure and ground state.", "The gap in r²SCAN+rVV10 is typically 20 to 30% too narrow, by our tests.", "With spin–orbit coupling a gap in r²SCAN+rVV10 is usually too narrow, so it needn't be nearer the real one than the gap without."], "caution": "Some of these results are doubtful; see the notes after them.", "values": {"filled_shells": {"Cs 5p": {"electrons_per_atom": 6.0, "centre_eV": -9.91, "lower_mark_eV": -10.3, "upper_mark_eV": -9.4}, "K 3p": {"electrons_per_atom": 6.0, "centre_eV": -14.94, "lower_mark_eV": -15.0, "upper_mark_eV": -14.9}, "Au 5d": {"electrons_per_atom": 9.8, "centre_eV": -3.72, "lower_mark_eV": -4.0, "upper_mark_eV": -3.3}, "Sb 5s": {"electrons_per_atom": 1.8, "centre_eV": -7.98, "lower_mark_eV": -8.6, "upper_mark_eV": -6.1}, "Sb 5p": {"electrons_per_atom": 4.6, "centre_eV": -0.81, "lower_mark_eV": -2.9, "upper_mark_eV": -0.2}}, "shares_within_0.3_eV_of_the_valence_band_top_percent": {"Sb 5p": 81, "Au 5d": 6, "the rest": 12}, "shares_within_0.3_eV_of_the_conduction_band_bottom_percent": {"Sb 5p": 7, "Sb 5s": 2, "Au 5d": 1, "the rest": 90}, "shares_of_the_highest_filled_state_percent": {"Sb 5p": 86, "Au 5d": 7, "the rest": 7}, "shares_of_the_lowest_empty_state_percent": {"Sb 5s": 30, "Au 5d": 4, "Sb 5p": 3, "the rest": 62}}, "structure": {"cell": {"a": 6.179, "c": 29.05}, "sites": [["Cs", "3a", 0, 0, 0], ["Cs", "6c", 0, 0, 0.1386], ["K", "6c", 0, 0, 0.2852], ["Au", "3b", 0, 0, 0.5], ["Sb", "6c", 0, 0, 0.4083]], "relaxed_in": "r²SCAN+rVV10", "starting_structure": "a calculated one from the Open Quantum Materials Database"}, "ground_state": {"method": "r²SCAN+rVV10", "program": "our DFT code", "energy_above_hull_meV_per_atom": 0, "magnetic_order": "none"}, "notes_on_the_results": {"notes": ["Energies are from the valence-band top, and states are counted down to −12 eV, or −17 for Cs 5p, K 3p, Sb 5s and Sb 5p. A shell may have gaps between its marks, so its centre is a mean and needn't be a level. Weight in a distant band can pull a mark far out, and the centre too.", "The highest energy at which Cs 5p holds most of the states is −9.41 eV, and the next band begins 0.90 eV above that. The highest energy at which K 3p holds most of the states is −14.86 eV, and the next band begins 4.40 eV above that.", "The rest of the states lies in shells that aren't named, such as most elements' outer s, or in no orbital, as between the atoms. At the conduction-band bottom it is so large that the named shells are a poor description. Most metals' empty p shells aren't projected on, so their neighbours' counts and shares take in part of that weight."]}, "run_times": {"this_property": ["Our DFT code, r²SCAN+rVV10 single point with density of states (8 atoms, 5×5×5 k-mesh, 11×11×11 k-mesh for the density of states): 13 s on 16 vCPUs (AMD EPYC)."]}}